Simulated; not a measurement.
{"material": "amorphous Si₈₈B₁₂ oxynitride with 51% N", "family": "silicate glasses and oxynitrides", "design": {"base": "Si", "second": "B", "second_percent": 12, "third": null, "third_percent": 0, "fourth": null, "fourth_percent": 0, "nitrogen": 51}, "nominal_atomic_percent": {"B": 4.71, "N": 30.97, "O": 29.75, "Si": 34.57}, "method": "One cell of this glass, which learned potentials quenched from the melt and DFT then relaxed. One cell's values scatter about the glass's. Springs kept the hot anions from pairing. So fast a quench leaves more disorder than a real glass has, and the composition may really crystallise or unmix. VASP then calculated the cells in r²SCAN+rVV10 at one k-point, without spin. A cell counts as relaxed if no force is over 0.15 eV/Å. A learned potential proposes how the ions follow a strain or a field, and directions in which it slides are pinned. That can leave one cell's modulus a fifth too high. The moduli are Voigt's averages, an upper bound. Neighbours are counted within 1.32 times the cation's usual distance to its three nearest anions, and their means are over the cations. The mean bond length averages each kind of bond's median. The formation energy is from the elements' crystals and molecules, whose runs had their own cutoff and k-meshes, with no correction. The electrons' responses are plain r²SCAN's. The spectrum is of independent electrons on a finer mesh, with the empty bands raised by HSE06's shift. Tauc's line is fitted where α is 30,000 to 200,000 per cm, and no gap is given where it ends well below the cells' lowest transitions. The index is at 633 nm, from ε∞ in a finite field, with that spectrum's dispersion.", "check_against_measurements": {"summary": "Against measurements on dense films and bulk glasses of oxides and oxynitrides, this method's mean error, and its root-mean-square error in a change, were: density 1% low and 5% (45 cases); Young's modulus 18% low and 21% (29 cases); index 1% high and 3% (34 cases); dielectric constant κ 3% low and 37% (76 cases); Tauc gap 13% low and 23% (31 cases, and 1 with no value). Over amorphous materials of all sorts, they were 1% high and 2% for 50 bond lengths, and 1% high and 13% for 53 coordination numbers. No formation energy or thermal conductivity was compared.", "properties": {"density": {"bar": "met", "least_change_taken_as_resolved": "12%"}, "Young's modulus": {"bar": "missed, with an error in a change of 21% (23% among films), against a bar of 11% and 64% for predicting no change", "least_change_taken_as_resolved": "26%"}, "refractive index": {"bar": "missed, with an error in a change of 4.1% among films, against a bar of 3.5% and 19% for predicting no change", "least_change_taken_as_resolved": "7%"}, "dielectric constant κ": {"bar": "missed, with an error in a change of 37% (45% among films), against a bar of 15% and 90% for predicting no change", "least_change_taken_as_resolved": "57%"}, "Tauc gap": {"bar": "missed, with an error in a change of 23%, against a bar of 9% and 39% for predicting no change", "least_change_taken_as_resolved": "26%"}, "mean bond length": {"bar": "missed, with an error in a change of 2.7% among films, against a bar of 2% and 22% for predicting no change", "least_change_taken_as_resolved": "4%"}, "mean coordination number": {"bar": "missed, with an error in a change of 13% (15% among films), against a bar of 10% and 69% for predicting no change", "least_change_taken_as_resolved": "17%"}}}, "caution": "Some of these results are doubtful; see the notes after them.", "atoms_in_the_cell": {"B": 5, "N": 31, "O": 29, "Si": 34}, "density_g_per_cm3": 2.642, "youngs_modulus_gpa": 162.444, "mean_coordination": 3.821, "mean_bond_length_angstrom": 1.658, "formation_energy_ev_per_atom": -1.83, "static_dielectric_constant": 5.968, "refractive_index": 1.762, "tauc_gap_ev": 5.05, "bulk_modulus_gpa": 103.474, "shear_modulus_gpa": 65.589, "electronic_dielectric_constant": 3.037, "hse06_gap_between_levels_at_gamma_ev": 3.982, "failures": [], "structure_from_the_learned_potential": {"cubic_cell_side_angstrom": 10.632, "positions_angstrom": {"B": [[1.924, 0.31, 4.982], [9.641, 5.414, 0.774], [4.634, 4.856, 5.504], [9.06, 8.345, 2.188], [7.916, 6.63, 2.016]], "N": [[10.42, 1.527, 7.679], [2.209, 7.973, 3.786], [7.29, 9.483, 9.901], [9.91, 5.774, 4.729], [1.548, 5.366, 2.89], [3.548, 5.403, 8.34], [6.143, 5.08, 9.067], [1.475, 7.043, 9.16], [4.916, 1.68, 5.211], [5.472, 7.487, 10.377], [7.899, 7.104, 8.873], [3.672, 10.182, 2.961], [0.992, 10.498, 4.004], [4.583, 10.287, 0.19], [9.191, 5.496, 2.069], [7.769, 7.447, 5.926], [2.916, 9.999, 5.526], [9.97, 6.336, 7.425], [1.913, 1.684, 5.598], [3.675, 3.913, 5.823], [6.086, 9.242, 1.915], [1.707, 5.66, 6.698], [10.271, 9.087, 2.448], [5.336, 8.414, 4.602], [8.429, 7.733, 1.061], [5.443, 5.807, 5.332], [2.362, 1.275, 9.902], [10.041, 5.41, 10.18], [5.717, 1.409, 2.346], [6.508, 0.298, 7.405], [8.138, 7.662, 3.261]], "O": [[10.528, 2.526, 10.134], [9.444, 0.306, 5.623], [0.861, 9.75, 7.159], [7.428, 10.039, 4.183], [6.167, 2.993, 7.339], [6.594, 6.125, 1.866], [1.846, 3.179, 1.142], [2.066, 3.114, 7.847], [7.664, 5.121, 6.959], [9.283, 0.946, 3.068], [8.957, 9.781, 7.924], [4.195, 3.16, 9.554], [2.96, 2.922, 3.476], [10.144, 8.129, 9.84], [10.244, 8.304, 4.981], [5.658, 7.414, 7.484], [4.413, 5.154, 0.455], [1.441, 7.279, 1.209], [3.962, 6.86, 2.162], [1.862, 9.463, 10.597], [8.361, 1.11, 9.413], [3.218, 9.864, 8.456], [0.664, 0.853, 1.374], [8.519, 3.49, 8.651], [4.044, 1.496, 7.625], [7.442, 1.91, 4.589], [0.193, 3.444, 3.243], [2.955, 7.907, 7.004], [0.084, 3.748, 6.237]], "Si": [[1.753, 3.675, 2.682], [7.121, 4.068, 8.048], [8.446, 0.64, 4.414], [6.62, 8.828, 3.457], [10.424, 5.06, 3.245], [5.55, 1.518, 6.92], [6.195, 6.821, 8.935], [0.108, 5.39, 6.211], [8.984, 7.283, 4.75], [10.475, 6.509, 9.039], [5.982, 1.631, 3.907], [4.57, 4.709, 9.549], [5.885, 9.131, 0.212], [4.884, 10.62, 1.96], [10.076, 10.564, 7.075], [3.216, 2.179, 8.789], [2.358, 6.836, 2.512], [10.62, 0.167, 2.64], [3.099, 10.337, 10.002], [9.439, 2.2, 8.98], [1.171, 8.057, 10.487], [2.471, 6.674, 7.882], [0.852, 2.418, 6.724], [0.709, 8.805, 3.871], [2.803, 4.479, 7.131], [5.162, 6.434, 1.129], [3.372, 2.434, 4.979], [5.977, 7.322, 5.835], [8.296, 6.572, 7.302], [3.646, 9.093, 4.18], [8.428, 8.21, 10.069], [2.492, 9.458, 7.068], [7.593, 10.553, 8.563], [1.168, 1.958, 0.321]]}}, "structure_relaxed_by_dft": {"cubic_cell_side_angstrom": 10.623, "positions_angstrom": {"B": [[1.918, 0.306, 4.965], [9.639, 5.398, 0.772], [4.624, 4.848, 5.484], [9.045, 8.33, 2.169], [7.907, 6.611, 2.011]], "N": [[10.407, 1.52, 7.681], [2.209, 7.968, 3.773], [7.281, 9.47, 9.892], [9.904, 5.775, 4.727], [1.551, 5.355, 2.903], [3.537, 5.394, 8.351], [6.134, 5.069, 9.064], [1.485, 7.065, 9.154], [4.921, 1.683, 5.204], [5.463, 7.481, 10.38], [7.884, 7.098, 8.865], [3.7, 10.211, 2.976], [1.002, 10.494, 3.97], [4.582, 10.293, 0.2], [9.192, 5.495, 2.072], [7.758, 7.44, 5.922], [2.91, 9.992, 5.514], [9.963, 6.343, 7.422], [1.902, 1.674, 5.595], [3.665, 3.904, 5.826], [6.101, 9.261, 1.919], [1.704, 5.66, 6.706], [10.249, 9.076, 2.435], [5.336, 8.41, 4.599], [8.422, 7.715, 1.048], [5.429, 5.806, 5.332], [2.333, 1.267, 9.878], [10.049, 5.41, 10.173], [5.742, 1.446, 2.331], [6.5, 0.283, 7.393], [8.124, 7.65, 3.258]], "O": [[10.512, 2.548, 10.124], [9.455, 0.322, 5.616], [0.869, 9.742, 7.156], [7.434, 10.027, 4.196], [6.154, 2.987, 7.33], [6.584, 6.101, 1.866], [1.844, 3.181, 1.138], [2.051, 3.11, 7.839], [7.655, 5.119, 6.949], [9.26, 0.942, 3.048], [8.952, 9.758, 7.911], [4.184, 3.139, 9.535], [2.958, 2.907, 3.475], [10.142, 8.14, 9.83], [10.231, 8.31, 4.971], [5.648, 7.407, 7.484], [4.413, 5.13, 0.463], [1.438, 7.25, 1.211], [3.963, 6.855, 2.161], [1.878, 9.454, 0.007], [8.363, 1.094, 9.408], [3.215, 9.841, 8.464], [0.644, 0.854, 1.351], [8.505, 3.482, 8.635], [4.029, 1.483, 7.601], [7.447, 1.922, 4.596], [0.191, 3.429, 3.247], [2.973, 7.901, 6.991], [0.078, 3.752, 6.234]], "Si": [[1.755, 3.668, 2.684], [7.107, 4.066, 8.036], [8.444, 0.645, 4.412], [6.622, 8.824, 3.459], [10.413, 5.05, 3.249], [5.545, 1.509, 6.911], [6.181, 6.813, 8.935], [0.108, 5.397, 6.21], [8.973, 7.281, 4.748], [10.487, 6.506, 9.033], [5.989, 1.652, 3.901], [4.562, 4.688, 9.547], [5.881, 9.132, 0.22], [4.905, 0.022, 1.967], [10.072, 10.55, 7.074], [3.202, 2.161, 8.768], [2.36, 6.824, 2.513], [10.601, 0.163, 2.624], [3.096, 10.333, 10.005], [9.426, 2.2, 8.973], [1.172, 8.056, 10.492], [2.479, 6.677, 7.878], [0.83, 2.408, 6.704], [0.71, 8.801, 3.856], [2.798, 4.476, 7.134], [5.157, 6.417, 1.13], [3.368, 2.423, 4.983], [5.967, 7.317, 5.835], [8.288, 6.568, 7.299], [3.646, 9.095, 4.169], [8.418, 8.2, 10.052], [2.505, 9.453, 7.058], [7.585, 10.534, 8.554], [1.159, 1.965, 0.314]]}}, "notes_on_the_results": {"known_limit": "Over the 6 cells of amorphous Si₈₈B₁₂ oxynitride with 51% N, 4 of the 28 B atoms have only two neighbours. The learned potential's fast quench often leaves such atoms, so boron's coordination here, and the properties that depend on it, needn't be a real glass's. "}, "run_times": ["melt and quench on the learned potential PET-MAD-S 1.6 (with VASP's single points, to correct its pressure), 6 runs (97 to 102 atoms): 3,672 to 15,979 s each on 4 vCPUs (AMD EPYC, Intel Xeon).", "r²SCAN+rVV10 relaxation in VASP, 6 runs (97 to 102 atoms): 264 to 6,288 s each on 16 vCPUs (AMD EPYC, Intel Xeon).", "r²SCAN response to a field in VASP, 3 runs (97 to 102 atoms): 1,034 to 1,412 s each on 16 vCPUs (AMD EPYC).", "r²SCAN+rVV10 force constants in VASP, 3 runs (97 to 102 atoms): 454 to 587 s each on 16 vCPUs (AMD EPYC).", "r²SCAN+rVV10 elastic constants in VASP, 6 runs (97 to 102 atoms): 550 to 10,022 s each on 16 vCPUs (AMD EPYC, Intel Xeon).", "HSE06 levels in VASP, 4 runs (97 to 102 atoms): 95 to 1,918 s each on 16 vCPUs (AMD EPYC, Intel Xeon).", "r²SCAN optical spectrum in VASP, 4 runs (97 to 102 atoms): 485 to 1,687 s each on 16 vCPUs (AMD EPYC).", "r²SCAN response to a field in VASP, with no result: 289 s on 16 vCPUs (Intel Xeon)."]}